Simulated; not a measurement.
{"formula": "Cu2Pt(NH3)2(CN)6", "space_group": "P-3m1", "property": "lattice thermal conductivity", "of": {"temperature_K": 600}, "method": {"name": "the phonons' Boltzmann equation by relaxation times, with three-phonon and isotope scattering, and wave-like tunnelling between branches, on forces from r²SCAN+rVV10", "program": "The DFT code and phono3py 4.13, with our own scripts for the force constants", "known_error": "In our tests near 300 K, some in PBEsol, crystals that were too anharmonic for this method or had imaginary modes came out at 0.3 to 4 times the measured value."}, "notes": ["The crystal is taken as perfectly ordered, and any mixing of its elements on one kind of site, as in a solid solution, would usually lower the conductivity, and greatly if their masses differ widely.", "Hydrogen's zero-point motion is large, and its effect on the force constants is left out. An element's sites are numbered in the order in which the structure lists them.", "The values leave out spin–orbit coupling.", "The remaining notes are on the crystal's structure and ground state.", "The gap in r²SCAN+rVV10 is typically 20 to 30% too narrow, by our tests."], "caution": "Some of these results are doubtful; see the notes after them.", "structure": {"cell": {"a": 7.713, "c": 5.727}, "sites": [["Cu", "2d", "1/3", "2/3", 0.4195], ["Pt", "1a", 0, 0, 0], ["C", "6i", 0.1242, 0.8758, 0.1979], ["N", "2d", "1/3", "2/3", 0.7777], ["N", "6i", 0.1992, 0.8008, 0.2988], ["H", "6i", 0.4035, 0.5965, 0.8458]], "relaxed_in": "r²SCAN+rVV10", "starting_structure": "a calculated one from the Materials Cloud three-dimensional crystals database, as copied in the data set Massive Atomic Diversity"}, "values": {"conductivity_W_per_m_K": null}, "ground_state": {"method": "r²SCAN+rVV10", "program": "dft", "energy_above_hull_meV_per_atom": 263, "magnetic_order": "none"}, "notes_on_the_results": {"notes": ["The conductivity isn't settled, since the fitted force constants give imaginary phonons, among them one of 38i cm⁻¹ at A (in the Brillouin zone of P-3m1), moving the atoms mostly perpendicular to c, with 65% of its kinetic energy on N (46% on N1 and 19% on N2) and 21% on H, so the crystal may be unstable at 0 K in this method, though the error from the fit or the k-points can be as large in a soft mode.", "With the imaginary modes simply left out, phono3py gives 34 W/(m K) at 600 K, as a mean over directions, with principal values from 12 to 46. That is by relaxation times and tunnelling, and without four-phonon scattering. It may be far off, and counts as no value. In our test in DFT, five real crystals with modes of up to 110i cm⁻¹ came out at 0.3 to 1.9 times their measured conductivities.", "Its harmonic spectrum, by frozen waves, leaves it unsettled whether any mode is imaginary. The lowest came out at 35i cm⁻¹ at A.", "The remaining notes are on the crystal's structure and ground state.", "The crystal's relaxation moved far from the starting structure."]}, "run_times": {"this_property": ["Drawing of randomly displaced supercells: 2 s on 4 vCPUs (Intel Xeon).", "r²SCAN+rVV10 single point, 66 runs: from 5 s (69 atoms, 3 k-points) to 19 s (115 atoms, 6 k-points) on 16 vCPUs, summing to 12 min.", "r²SCAN DFPT permittivity and Born charges with their ground state (23 atoms, 60 k-points, further k-points of its own for the field's response): 12 s on 16 vCPUs (AMD EPYC).", "phono3py, harmonic phonons, after a fit of force constants to given forces (23 atoms, 225 q-points): 86 s on 16 vCPUs (AMD EPYC).", "phono3py, phonon Boltzmann transport by relaxation times with three-phonon scattering, after a fit of force constants to given forces (23 atoms, 225 q-points): 1.8 min on 16 vCPUs (Intel Xeon).", "Together these used 4.1 vCPU-hours."]}}